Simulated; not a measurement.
{"formula": "HfP2Se6", "space_group": "R3", "property": "piezoelectric response", "method": {"name": "r²SCAN+rVV10, from the Berry phases and stresses of strained cells, the Born charges and the vibrations at Γ, at 0 K, with the response to a field in r²SCAN", "program": "dft", "known_error": "In our tests of r²SCAN on three crystals like wurtzite, d₃₃ was 2 to 20% from the measured one, and a soft crystal's coefficients, or those whose electrons' and atoms' parts largely cancel, can be much further off."}, "notes": ["The coefficients are the independent ones of one domain, in Voigt's notation, with x along a and y in the plane of a and b. e is for a held strain, and d for a free crystal. Both change sign in the inverted crystal.", "The values leave out spin–orbit coupling.", "The remaining notes are on the crystal's structure and ground state.", "The gap in r²SCAN+rVV10 is typically 20 to 30% too narrow, by our tests."], "caution": "Some of these results are doubtful; see the notes after them.", "values": {"largest_longitudinal_e_C_per_m2": 0.08, "largest_longitudinal_d_pC_per_N": 2.2, "largest_shear_d_pC_per_N": 4.6, "size_of_hydrostatic_d_pC_per_N": 0.4, "largest_longitudinal_g_mV_m_per_N": 21.4, "largest_thickness_coupling_k2_percent": 0.1, "largest_shear_thickness_coupling_k2_percent": 0.3, "largest_clamped_film_e31f_C_per_m2": 0.1, "largest_harvesting_figure_GPa": 0.1, "e_C_per_m2": {"e11": 0.01, "e14": -0.01, "e15": 0.01, "e22": 0.08, "e31": 0.01, "e33": -0.02}, "d_pC_per_N": {"d11": 0.2, "d14": -2.6, "d15": 1.4, "d22": 2.0, "d31": 0.1, "d33": -0.6}, "elastic_constants_GPa": {"C11": 58.3, "C12": 17.9, "C13": 2.0, "C33": 26.4, "C44": 7.8, "C14": -0.4, "C15": 2.6}}, "structure": {"cell": {"a": 6.446, "c": 20.14}, "sites": [["Hf", "3a", 0, 0, 0], ["P", "3a", 0, 0, 0.2774], ["P", "3a", 0, 0, 0.3871], ["Se", "9b", 0.0059, 0.3609, 0.7517], ["Se", "9b", 0.0091, 0.6427, 0.5801]], "relaxed_in": "r²SCAN+rVV10", "starting_structure": "a calculated one from the Open Quantum Materials Database"}, "ground_state": {"method": "r²SCAN+rVV10", "program": "dft", "energy_above_hull_meV_per_atom": 0, "magnetic_order": "none"}, "notes_on_the_results": {"notes": ["The longitudinal e is largest in size along (x, y, z) = (−0.05, 0.99, 0.13), at +0.08 C/m². Of that, +0.15 comes from the electrons with the atoms held, and −0.07 from the atoms' shifts, to which the vibration at 183 cm⁻¹ (72% Se and 27% Hf, by kinetic energy) gives −0.18.", "A plate's most nearly longitudinal thickness vibration has a coupling k² of up to 0.1%, with the plate's normal along (x, y, z) = (−0.03, 0.95, 0.32). Along it, the static permittivity with the cell held is 11.3, and the stiffness against stretching is 51 GPa. A shear thickness vibration's k² is up to 0.3%, with the normal along (x, y, z) = (−0.53, 0.81, 0.26). Its motion is along (x, y, z) = (0.85, 0.53, 0.07), with an e of 0.07 C/m² in size and a stiffness at zero field of 18.1 GPa. The static permittivity along that normal is 11.5.", "In a film that its substrate holds in the plane, the transverse coefficient e₃₁,f, which is the charge on its faces for a stretch in the plane, is up to 0.10 C/m² in size, with the film's normal along (x, y, z) = (−0.03, 1.00, 0.00). With that normal, e₃₁,f is −0.10 C/m² for a stretch along (x, y, z) = (0.99, 0.03, −0.13), against 0.00 for one across that. Of the −0.10, −0.24 comes from the electrons with the atoms held, and +0.14 from the atoms' shifts, to which the vibration at 183 cm⁻¹ (72% Se and 27% Hf, by kinetic energy) gives +0.21. The harvesting figure e₃₁,f²/ε is up to 0.10 GPa, with the normal along (x, y, z) = (−0.03, 1.00, 0.00), where the film's relative permittivity is 12.0.", "In size, the largest longitudinal d is 2.2 pC/N, along (x, y, z) = (−0.03, 0.98, 0.20). The largest voltage coefficient g of a plate with electrodes on its faces, which is d over the free crystal's permittivity, both along its normal, is 21.4 mV m/N, along (x, y, z) = (−0.03, 0.96, 0.28). The largest shear coefficient of any cut is 4.6 pC/N in size, with the field along (x, y, z) = (−0.53, 0.82, 0.23), and the shear in a plane that contains the field. The hydrostatic coefficient, which is the polarisation that an equal pressure on all sides gives, is 0.4 pC/N in size. For a field along the polar axis, in whichever sense gives the larger result, the least of the three principal strain coefficients is −0.1 pC/N. That is no further from zero than its error of 0.8 pC/N, so its sign isn't settled.", "No total e here reaches 0.1 C/m², and two programs' values can differ by 0.02 C/m², so e and the figures that follow from it are rough."]}, "run_times": {"this_property": ["r²SCAN+rVV10 finite-difference Γ-point phonons with their ground state (9 atoms, 81 k-points): 74 s on 16 vCPUs (AMD EPYC).", "r²SCAN DFPT permittivity and Born charges with their ground state (9 atoms, 81 k-points, further k-points of its own for the field's response): 28 s on 16 vCPUs (AMD EPYC).", "r²SCAN+rVV10 single point with Berry-phase polarisation (9 atoms, 5×5×5 k-mesh): 18 s on 4 vCPUs (AMD EPYC).", "r²SCAN+rVV10 single point with Berry-phase polarisation, 4 runs (9 atoms, 5×5×5 k-mesh): 12 to 16 s each on 16 vCPUs (AMD EPYC), summing to 56 s.", "Together these used 43 vCPU-minutes."]}}